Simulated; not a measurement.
{"formula": "Li2ZrF6", "space_group": "C2/c", "property": "Bader charges", "method": {"name": "r²SCAN, with Bader's analysis of the density", "program": "our DFT code", "known_error": "In our tests on over 100 crystals, our DFT code's and VASP's mean charges of an element differed by 0.01 e in the median, and by about 0.3 e at most, in perchlorates, where our DFT code's match a calculation with all the electrons."}, "notes": ["A Bader charge is not an oxidation state: in a salt it's usually smaller, and in an alloy it also counts how the atoms share the space.", "Our own script averages the atoms' charges, and gives any maximum of the density on a bond between two like atoms of a non-metal or metalloid to those atoms.", "The remaining notes are on the crystal's structure and ground state.", "The gap of a halide in r²SCAN is typically 25 to 35% too narrow, by our tests."], "structure": {"cell": {"a": 10.033, "b": 7.813, "c": 5.101, "beta": 113.93}, "sites": [["Li", "8f", 0.2145, 0.0815, 0.4064], ["Zr", "4e", 0, 0.6823, 0.25], ["F", "8f", 0.1222, 0.4507, 0.1482], ["F", "8f", 0.1276, 0.124, 0.0024], ["F", "8f", 0.1267, 0.2413, 0.5503]], "relaxed_in": "r²SCAN", "starting_structure": "a calculated one from the Materials Project"}, "values": {"mean_charges_e": {"Li": 0.92, "Zr": 2.9, "F": -0.79}, "mean_basin_volumes_Å3": {"Li": 2.9, "Zr": 9.5, "F": 12.7}}, "ground_state": {"method": "r²SCAN", "program": "our DFT code", "energy_above_hull_meV_per_atom": 37, "magnetic_order": "none"}, "notes_on_the_results": {"notes": ["The remaining notes are on the crystal's structure and ground state.", "The crystal lies 37 meV per atom above another structure of this formula, a measured one (COD 8100295) in space group P2_1/c."]}, "run_times": {"this_property": ["Our DFT code, r²SCAN single point with Bader charges (18 atoms, 224 k-points): 11 s on 16 vCPUs (AMD EPYC)."]}}